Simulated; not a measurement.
{"formula": "CsK2Na3I6", "space_group": "C2/m", "property": "relaxed structure and formation energy", "method": {"name": "r²SCAN+rVV10", "program": "our DFT code"}, "notes": ["A learned potential took the relaxation's first steps, and DFT finished it. No distortion of lower symmetry was looked for, except any that an order of spins or orbitals brings, so the crystal may be unstable against one.", "The values with spin–orbit coupling rest on a further run, with no atom moved. All the others leave it out. In our tests on six compounds, our DFT code and VASP differed by 0.01 eV per atom on average in the coupling's effect on the formation energy.", "The hull is built from a list of measured and predicted phases of these elements, in the same method. Most of those were relaxed by a learned potential and then loosely by DFT, which in a few left the potential's cell as it was.", "A label such as Na1 counts that element's sites, in the structure's order.", "The formation energy is relative to bcc Cs, bcc K, bcc Na and solid I₂.", "Our list of phases has no other structure of this formula, so none was compared.", "The gap of a halide in r²SCAN+rVV10 is typically 25 to 35% too narrow, by our tests.", "With spin–orbit coupling a gap in r²SCAN+rVV10 is usually too narrow, so it needn't be nearer the real one than the gap without."], "values": {"formation_energy_eV_per_atom": -1.568, "energy_above_hull_meV_per_atom": 33, "cohesive_energy_eV_per_atom": 2.8, "band_gap_eV": 4.32, "gap_is_direct": true, "least_direct_gap_eV": 4.32, "density_g_per_cm3": 3.63, "volume_Å3_per_atom": 39.72, "magnetic_order": "none", "formation_energy_with_spin_orbit_eV_per_atom": -1.554, "band_gap_with_spin_orbit_eV": 4.0, "least_direct_gap_with_spin_orbit_eV": 4.0, "dimensions_of_bonding": 3, "is_polar": false, "nearest_neighbours_Å": {"Na–I": 3.18, "K–I": 3.5, "Cs–I": 3.66}, "neighbours": {"Cs": "6 I (2 at 3.66 and 4 at 3.67 Å) [CsI₆ octahedron, angles 81 to 99°]", "K": "6 I at 3.50 to 3.57 Å [KI₆ octahedron, angles 83 to 99°]", "Na1": "6 I (4 at 3.18 and 2 at 3.31 Å) [NaI₆ octahedron, angles 83 to 97°]", "Na2": "6 I at 3.18 to 3.35 Å [NaI₆ octahedron, angles 84 to 97°]", "I1": "3 Na (2 at 3.29 and 1 at 3.31 Å) and 3 K (1 at 3.50 and 2 at 3.51 Å)", "I2": "3 Na (1 at 3.18 and 2 at 3.35 Å), 2 K at 3.54 Å and 1 Cs at 3.66 Å", "I3": "3 Na (2 at 3.18 and 1 at 3.28 Å), 1 K at 3.57 Å and 2 Cs at 3.67 Å"}, "lowest_mixture_of_other_formulas": [{"formula": "NaI", "space_group": "Fm-3m", "share_of_atoms": 0.5, "formation_energy_eV_per_atom": -1.472, "structure_is_from": "the Materials Project"}, {"formula": "KI", "space_group": "Fm-3m", "share_of_atoms": 0.333, "formation_energy_eV_per_atom": -1.693, "structure_is_from": "the Materials Project"}, {"formula": "CsI", "space_group": "Pm-3m", "share_of_atoms": 0.167, "formation_energy_eV_per_atom": -1.802, "structure_is_from": "the Materials Project"}], "energy_above_that_mixture_meV_per_atom": 33}, "structure": {"cell": {"a": 21.167, "b": 4.757, "c": 9.796, "beta": 104.89}, "sites": [["Cs", "2a", 0, 0, 0], ["K", "4i", 0.3325, 0, 0.6652], ["Na", "2c", 0, 0, 0.5], ["Na", "4i", 0.334, 0, 0.1716], ["I", "4i", 0.162, 0, 0.5946], ["I", "4i", 0.1785, 0, 0.0741], ["I", "4i", 0.4941, 0, 0.2822]], "relaxed_in": "r²SCAN+rVV10", "before_relaxation": {"source": "a calculated one from the Alexandria database", "space_group": "C2/m", "cell": {"a": 21.589, "b": 4.877, "c": 9.96, "beta": 104.47}, "sites": [["Cs", "2a", 0, 0, 0], ["K", "4i", 0.332, 0, 0.6645], ["Na", "2c", 0, 0, 0.5], ["Na", "4i", 0.333, 0, 0.1733], ["I", "4i", 0.1622, 0, 0.5943], ["I", "4i", 0.1781, 0, 0.0738], ["I", "4i", 0.4939, 0, 0.2814]]}}, "notes_on_the_results": {"notes": ["Through its 6 I, each Na shares edges with 6 Na. That count leaves out Cs and K.", "No moments survive from a start with parallel spins.", "The band gap is direct, at Γ."], "on_the_method": {"known_error": "On compounds with a large volume per atom in our tests, it missed measured formation enthalpies by 0.06 eV per atom and volumes by 1.7% on average. Its competing phases and elements may have used any of our builds. Put on one zero, their energies agreed within 0.13 meV per atom in nine of ten, but about one magnetic run in fifty ended in another state."}}, "run_times": {"relaxation_and_ground_state": ["The learned potential PET-MAD, first guess at the structure, which DFT may not use (12 atoms): 13 s on 4 vCPUs (AMD EPYC).", "Our DFT code, r²SCAN+rVV10 single point, 2 runs (12 atoms): 13 s (15 k-points) and 32 s (24 k-points, spin-polarised) on 4 vCPUs (Intel Xeon).", "Our DFT code, r²SCAN+rVV10 relaxation, 2 runs (12 atoms): 11 s (24 k-points, 5 steps) and 15 s (96 k-points, 2 steps) on 16 vCPUs (Intel Xeon).", "Our DFT code, r²SCAN+rVV10 single point with band energies (12 atoms, 24 k-points, bands at 74 k-points): 10 s on 16 vCPUs (Intel Xeon).", "Our DFT code, r²SCAN+rVV10 single point with band energies (12 atoms, 24 k-points, bands at 5 k-points): 18 s on 4 vCPUs (Intel Xeon).", "Our DFT code, r²SCAN+rVV10+SOC single point with band energies, 2 runs (12 atoms, 15 k-points): 15 s (bands at 9 k-points) and 21 s (with a search for the band edges over many further k-points) on 16 vCPUs (Intel Xeon).", "Together these used 24 vCPU-minutes."]}}